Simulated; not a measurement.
{"material": "amorphous As₁₅Ge₁₂Se₆₃Te₁₀", "family": "selector and phase-change alloys", "design": {"base": "Se", "second": "As", "second_percent": 15, "third": "Ge", "third_percent": 12, "fourth": "Te", "fourth_percent": 10}, "nominal_atomic_percent": {"As": 15.0, "Ge": 12.0, "Se": 63.0, "Te": 10.0}, "method": "One cell of this glass, which learned potentials quenched from the melt and DFT then relaxed. One cell's values scatter about the glass's. The melts were cooled under a load, which was chosen to bring six trial glasses near their measured densities. So fast a quench leaves more disorder than a real glass has, and the composition may really crystallise or unmix. VASP then calculated the cells in r²SCAN+rVV10 at one k-point, without spin. A cell counts as relaxed if no force is over 0.15 eV/Å. A learned potential proposes how the ions follow a strain or a field, and directions in which it slides are pinned. That can leave one cell's modulus a fifth too high. The moduli are Voigt's averages, an upper bound. Neighbours are counted within 0.4 Å of the sum of their covalent radii but not across four-membered rings, and their means are over the atoms. The mean bond length averages each kind of bond's median. The formation energy is from the elements' crystals and molecules, whose runs had their own cutoff and k-meshes, with no correction. The electrons' responses are plain r²SCAN's. The spectrum is of independent electrons on a finer mesh, with the empty bands raised by HSE06's shift. Tauc's line is fitted where α is 100,000 to 400,000 per cm. The index is at 1550 nm, from that spectrum alone. The index leaves out the defects' absorption, below the Tauc gap or under 0.25 eV in r²SCAN. A nearly gapless cell's index can be a fifth from the others'.", "check_against_measurements": {"summary": "Against measurements on chalcogenide films and glasses, this method's mean error, and its root-mean-square error in a change, were: density 3% low and 4% (32 cases, and 1 with no value); Young's modulus 14% low and 20% (32 cases); index 7% high and 11% (18 cases); dielectric constant κ 4% high and 24% (8 cases, and 2 with no value); Tauc gap 22% low and 29% (27 cases). Over amorphous materials of all sorts, they were 1% high and 2% for 50 bond lengths, and 1% high and 13% for 53 coordination numbers. Between like materials the Tauc gap did no better than predicting no change. There were too few cases to judge dielectric constant κ. No formation energy or thermal conductivity was compared.", "properties": {"density": {"bar": "met", "least_change_taken_as_resolved": "10%"}, "Young's modulus": {"bar": "missed, with an error in a change of 20%, against a bar of 13% and 44% for predicting no change", "least_change_taken_as_resolved": "22%"}, "refractive index": {"bar": "missed, with an error in a change of 11%, against a bar of 3.5% and 22% for predicting no change", "least_change_taken_as_resolved": "13%"}, "mean bond length": {"bar": "missed, with an error in a change of 2.7% among films, against a bar of 2% and 22% for predicting no change", "least_change_taken_as_resolved": "4%"}, "mean coordination number": {"bar": "missed, with an error in a change of 13% (15% among films), against a bar of 10% and 69% for predicting no change", "least_change_taken_as_resolved": "17%"}}, "failed": {"Tauc gap, between like materials": "an error in a change of 29%, against a bar of 9% and 24% for predicting no change"}}, "atoms_in_the_cell": {"As": 14, "Ge": 12, "Se": 62, "Te": 10}, "density_g_per_cm3": 4.348, "youngs_modulus_gpa": 13.119, "mean_coordination": 2.388, "mean_bond_length_angstrom": 2.429, "formation_energy_ev_per_atom": -0.071, "bulk_modulus_gpa": 10.787, "shear_modulus_gpa": 5.056, "failures": [], "structure_from_the_learned_potential": {"cubic_cell_side_angstrom": 14.582, "positions_angstrom": {"As": [[4.832, 0.324, 9.676], [4.731, 2.996, 6.58], [14.134, 6.239, 4.799], [12.836, 11.088, 7.911], [9.555, 8.026, 8.215], [3.089, 0.761, 4.504], [9.642, 2.716, 8.119], [9.008, 0.04, 5.845], [7.259, 6.124, 0.79], [1.013, 10.559, 4.513], [7.624, 5.663, 6.111], [13.142, 6.064, 8.0], [14.148, 2.378, 3.077], [7.781, 13.661, 1.347]], "Ge": [[6.06, 8.408, 7.658], [8.101, 10.817, 14.535], [11.247, 2.628, 10.759], [0.228, 13.207, 6.132], [0.989, 13.035, 13.158], [4.935, 11.36, 9.361], [11.241, 8.517, 0.945], [8.862, 2.954, 3.738], [7.006, 2.388, 1.441], [13.433, 0.429, 12.201], [12.807, 5.296, 1.539], [3.756, 3.655, 10.074]], "Se": [[3.273, 13.003, 9.591], [11.143, 11.275, 11.265], [10.488, 1.858, 5.067], [1.314, 4.047, 3.565], [6.502, 14.028, 11.176], [8.585, 5.315, 3.929], [4.17, 9.574, 10.779], [1.842, 11.514, 6.557], [7.21, 9.99, 12.524], [5.794, 7.939, 3.038], [2.621, 11.333, 2.838], [3.873, 4.79, 13.162], [0.1, 6.685, 0.988], [13.815, 12.179, 4.237], [9.021, 3.221, 10.442], [5.951, 4.628, 9.834], [14.139, 10.388, 9.816], [0.999, 0.649, 2.24], [7.066, 12.388, 9.615], [13.232, 3.037, 0.943], [1.042, 8.915, 8.739], [6.408, 0.596, 0.036], [3.788, 1.659, 11.379], [3.014, 13.79, 14.159], [10.193, 9.161, 11.864], [7.735, 5.84, 13.014], [13.588, 13.804, 14.226], [12.402, 9.03, 2.997], [7.493, 8.187, 9.525], [14.304, 4.563, 6.491], [9.348, 2.787, 1.397], [14.36, 2.596, 11.802], [13.263, 13.482, 7.883], [10.591, 12.816, 5.675], [1.07, 0.809, 5.863], [9.377, 12.794, 14.317], [4.695, 0.602, 6.361], [10.599, 9.297, 4.536], [5.446, 7.703, 0.701], [2.422, 5.181, 11.313], [11.153, 0.433, 11.649], [13.021, 7.815, 6.397], [4.292, 6.826, 7.897], [11.007, 6.225, 0.276], [5.637, 4.304, 1.112], [12.149, 5.269, 3.808], [9.263, 0.303, 8.204], [6.448, 2.83, 8.25], [2.769, 3.407, 7.961], [1.235, 10.665, 13.316], [12.447, 9.787, 13.948], [7.437, 8.063, 5.748], [12.064, 2.706, 8.56], [10.657, 11.407, 8.996], [12.52, 3.989, 12.223], [0.452, 13.776, 10.966], [0.401, 6.804, 9.448], [5.21, 10.554, 7.142], [8.939, 9.048, 1.331], [6.324, 11.712, 1.272], [6.776, 1.797, 3.747], [9.696, 5.762, 7.408]], "Te": [[2.916, 7.468, 5.834], [2.292, 1.57, 0.191], [11.062, 7.358, 10.306], [4.504, 6.025, 4.121], [1.966, 4.972, 1.265], [14.447, 10.531, 0.896], [9.343, 11.384, 3.899], [4.18, 12.983, 3.971], [4.74, 10.707, 12.978], [5.474, 6.549, 12.118]]}}, "structure_relaxed_by_dft": {"cubic_cell_side_angstrom": 14.566, "positions_angstrom": {"As": [[5.113, 0.354, 9.714], [4.525, 3.138, 6.465], [14.142, 6.154, 4.795], [12.759, 11.017, 7.967], [9.5, 8.059, 8.226], [2.978, 0.808, 4.469], [9.615, 2.665, 8.015], [8.994, 14.506, 5.73], [7.302, 6.127, 0.842], [1.073, 10.52, 4.429], [7.53, 5.728, 6.156], [13.067, 6.009, 8.023], [14.083, 2.273, 3.033], [7.764, 13.637, 1.454]], "Ge": [[6.044, 8.502, 7.654], [8.07, 10.763, 0.016], [11.157, 2.522, 10.719], [0.15, 13.15, 6.083], [1.089, 13.036, 13.022], [4.978, 11.389, 9.373], [11.288, 8.486, 0.923], [8.835, 2.996, 3.82], [6.986, 2.42, 1.517], [13.445, 0.398, 12.112], [12.833, 5.243, 1.477], [3.832, 3.741, 10.04]], "Se": [[3.411, 13.105, 9.58], [11.015, 11.309, 11.287], [10.462, 1.815, 5.088], [1.279, 3.908, 3.655], [6.621, 13.939, 11.312], [8.584, 5.346, 4.011], [4.169, 9.576, 10.742], [1.791, 11.476, 6.508], [7.213, 9.962, 12.552], [5.855, 8.1, 3.008], [2.678, 11.466, 2.795], [3.917, 4.759, 13.222], [0.198, 6.61, 1.098], [13.779, 12.079, 4.186], [8.917, 3.071, 10.355], [5.982, 4.758, 9.689], [14.064, 10.377, 9.89], [0.999, 0.566, 2.172], [7.154, 12.313, 9.715], [13.272, 2.989, 0.854], [0.95, 8.864, 8.818], [6.412, 0.614, 0.125], [3.993, 1.742, 11.329], [3.096, 13.81, 14.051], [10.14, 9.145, 11.885], [7.801, 5.745, 13.055], [13.646, 13.701, 14.107], [12.478, 8.977, 2.972], [7.462, 8.295, 9.55], [14.165, 4.46, 6.49], [9.329, 2.848, 1.475], [14.293, 2.603, 11.705], [13.192, 13.414, 7.857], [10.652, 12.751, 5.625], [0.943, 0.79, 5.831], [9.342, 12.748, 14.395], [4.525, 0.728, 6.409], [10.673, 9.189, 4.509], [5.505, 7.745, 0.685], [2.497, 5.215, 11.347], [11.152, 0.331, 11.633], [13.051, 7.731, 6.393], [4.257, 6.938, 7.868], [11.051, 6.199, 0.217], [5.633, 4.328, 1.148], [12.167, 5.195, 3.739], [8.947, 0.333, 8.099], [6.375, 3.037, 8.006], [2.691, 3.596, 7.994], [1.313, 10.629, 13.184], [12.436, 9.776, 13.877], [7.458, 8.133, 5.764], [12.017, 2.539, 8.526], [10.578, 11.441, 9.022], [12.417, 3.957, 12.136], [0.575, 13.884, 10.851], [0.325, 6.749, 9.527], [5.226, 10.651, 7.124], [8.971, 8.94, 1.307], [6.333, 11.663, 1.387], [6.741, 1.854, 3.839], [9.517, 5.736, 7.582]], "Te": [[2.88, 7.601, 5.813], [2.27, 1.573, 0.139], [11.075, 7.407, 10.277], [4.459, 6.224, 4.061], [1.968, 4.796, 1.362], [14.522, 10.495, 0.756], [9.388, 11.247, 3.887], [4.133, 13.024, 4.122], [4.702, 10.6, 13.011], [5.558, 6.501, 12.189]]}}, "run_times": ["melt and quench on a learned NEP in LAMMPS, and an anneal on PET-MAD-S 1.6, 6 runs (98 to 102 atoms): 1,220 to 1,676 s each on 4 vCPUs (AMD EPYC).", "r²SCAN+rVV10 relaxation in VASP, 6 runs (98 to 102 atoms): 552 to 2,520 s each on 16 vCPUs (AMD EPYC, Intel Xeon).", "r²SCAN response to a field in VASP, 4 runs (98 to 102 atoms): 1,266 to 3,234 s each on 16 vCPUs (AMD EPYC, Intel Xeon).", "r²SCAN+rVV10 force constants in VASP, 4 runs (98 to 102 atoms): 835 to 1,056 s each on 16 vCPUs (AMD EPYC, Intel Xeon).", "r²SCAN+rVV10 elastic constants in VASP, 5 runs (98 to 102 atoms): 863 to 1,259 s each on 16 vCPUs (AMD EPYC).", "HSE06 levels in VASP, 4 runs (98 to 102 atoms): 194 to 260 s each on 16 vCPUs (AMD EPYC, Intel Xeon).", "r²SCAN optical spectrum in VASP, 4 runs (98 to 102 atoms): 419 to 926 s each on 16 vCPUs (AMD EPYC, Intel Xeon).", "r²SCAN+rVV10 elastic constants in VASP, with no result: 1,265 s on 16 vCPUs (AMD EPYC)."]}